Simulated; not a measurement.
{"formula": "Ca2Ru2Rh3B4", "space_group": "Fmmm", "property": "relaxed structure and formation energy", "method": {"name": "r²SCAN", "program": "dft", "known_error": "On alloys and other crystals with few anions or none in our tests, it missed measured formation enthalpies by 0.05 eV per atom and volumes by 1.5% on average. Its competing phases and elements may have used any of our builds. Put on one zero, their energies agreed within 0.13 meV per atom in nine of ten, but about one magnetic run in fifty ended in another state."}, "notes": ["A learned potential took the relaxation's first steps, and DFT finished it. No distortion of lower symmetry was looked for, except any that an order of spins or orbitals brings, so the crystal may be unstable against one.", "The hull is built from a list of measured and predicted phases of these elements, in the same method. Most of those were relaxed by a learned potential and then loosely by DFT, which in a few left the potential's cell as it was.", "In our tests the cohesive energies of 22 transition metals missed by 0.4 eV per atom on average, and a compound carries its elements' errors in proportion.", "The states at the Fermi level are averaged over about 0.1 eV.", "A label such as Rh1 counts that element's sites, in the structure's order.", "Our list of phases has no other structure of this formula, so none was compared."], "structure": {"cell": {"a": 5.534, "b": 9.697, "c": 11.257}, "sites": [["Ca", "8i", 0, 0, 0.3572], ["Ru", "8f", 0.25, 0.25, 0.25], ["Rh", "4a", 0, 0, 0], ["Rh", "8e", 0.25, 0.25, 0], ["B", "16m", 0, 0.1667, 0.1324]], "relaxed_in": "r²SCAN", "before_relaxation": {"source": "a calculated one, made by putting other elements into a structure from the Materials Project or the Crystallography Open Database and relaxing it with the learned potential PET-OMat", "space_group": "Fmmm", "cell": {"a": 5.572, "b": 9.742, "c": 11.308}, "sites": [["Ca", "8i", 0, 0, 0.3554], ["Ru", "8f", 0.25, 0.25, 0.25], ["Rh", "4a", 0, 0, 0], ["Rh", "8e", 0.25, 0.25, 0], ["B", "16m", 0, 0.1671, 0.1321]]}}, "values": {"formation_energy_eV_per_atom": -0.577, "energy_above_hull_meV_per_atom": 9, "cohesive_energy_eV_per_atom": 5.84, "band_gap_eV": 0.0, "states_at_fermi_level_per_eV_per_atom": 0.48, "unenhanced_sommerfeld_coefficient_mJ_per_K2_per_mol_of_atoms": 1.13, "density_g_per_cm3": 6.97, "volume_Å3_per_atom": 13.73, "magnetic_order": "none", "dimensions_of_bonding": 3, "is_polar": false, "nearest_neighbours_Å": {"Ru–B": 2.08, "Rh–B": 2.19, "Ca–B": 3.0}, "neighbours": {"Ca": "8 B (2 at 3.00, 4 at 3.21 and 2 at 3.23 Å), 4 Ru at 3.04 Å, 6 Rh (2 at 3.20 and 4 at 3.22 Å) and 3 Ca (1 at 3.22 and 2 at 3.67 Å)", "Ru": "4 B at 2.08 Å, 2 Ru at 2.77 Å, 2 Rh at 2.81 Å and 4 Ca at 3.04 Å", "Rh1": "4 B at 2.20 Å, 4 Rh at 2.79 Å and 4 Ca at 3.20 Å", "Rh2": "4 B at 2.19 Å, 4 Rh (2 at 2.77 and 2 at 2.79 Å), 2 Ru at 2.81 Å and 4 Ca at 3.22 Å", "B": "2 Ru at 2.08 Å, 3 Rh (2 at 2.19 and 1 at 2.20 Å) and 4 Ca (1 at 3.00, 2 at 3.21 and 1 at 3.23 Å)"}, "lowest_mixture_of_other_formulas": [{"formula": "CaRuRhB2", "space_group": "C2/c", "share_of_atoms": 0.568, "formation_energy_eV_per_atom": -0.576, "structure_is_from": "our own calculations"}, {"formula": "Ca3RuRh7B6", "space_group": "F222", "share_of_atoms": 0.386, "formation_energy_eV_per_atom": -0.67, "structure_is_from": "our own calculations"}, {"formula": "Ru", "share_of_atoms": 0.045}], "energy_above_that_mixture_meV_per_atom": 9}, "notes_on_the_results": {"notes": ["The formation energy is relative to fcc Ca, hcp Ru, fcc Rh and α-rhombohedral B.", "No lower state came from starting with parallel or opposed spins."]}, "run_times": {"relaxation_and_ground_state": ["The learned potential PET-MAD, first guess at the structure, which DFT may not use (11 atoms): 19 s on 4 vCPUs (AMD EPYC).", "r²SCAN single point, 7 runs (11 atoms): from 10 s (240 k-points, light settings) to 26 s (240 k-points, spin-polarised, light settings) on 4 vCPUs, summing to 1.9 min.", "r²SCAN single point, 5 runs: from 9 s (11 atoms, 675 k-points) to 28 s (22 atoms, 128 k-points, spin-polarised, light settings) on 16 vCPUs (AMD EPYC), summing to 83 s.", "r²SCAN relaxation (11 atoms, 256 k-points, 6 steps): 11 s on 16 vCPUs (AMD EPYC).", "r²SCAN single point with band energies (11 atoms, 7×7×7 k-mesh, bands at 258 k-points): 10 s on 16 vCPUs (AMD EPYC).", "Together these used 37 vCPU-minutes."]}}